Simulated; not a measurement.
{"formula": "GaAlO3", "space_group": "C2/m", "property": "orbital make-up of the electronic states", "method": {"name": "r²SCAN, with Löwdin's projections of the states", "program": "our DFT code", "known_error": "In our tests on 61 crystals, our DFT code and VASP agreed within 0.05 eV on a centre and 1 point on a share nine times in ten, but another choice of orbitals often changes a share by 10 to 60% of itself, and typically moves a centre by 0.1 eV, or by 0.3 for an early metal's d and 0.7 for a metal's p."}, "notes": ["Our DFT code projects the states on free atoms' orbitals, made orthogonal by Löwdin's method, and our own script averages over energy, so counts and shares are approximate.", "A shell's centre is the mean energy of the middle 80% of its filled states, over all its element's atoms, and its marks are the means around their 10% and 90% points. Its count includes its share of the bonds, so a formally empty shell has one too.", "What a shell has below the lowest energy that is counted, as in the 2s bands of N, O and F, is left out, so its count can be short.", "Energies are from the valence-band top, and states are counted down to −12 eV, or −17 for Ga 4s. A shell may have gaps between its marks, so its centre is a mean and needn't be a level. Weight in a distant band can pull a mark far out, and the centre too.", "The shares of the highest filled and the lowest empty state are means over any states that are degenerate with them. Those within 0.3 eV can differ, since a flatter band nearby can outweigh that state.", "The remaining notes are on the crystal's structure and ground state.", "The gap in r²SCAN is typically 20 to 30% too narrow, by our tests."], "caution": "Some of these results are doubtful; see the notes after them.", "structure": {"cell": {"a": 12.003, "b": 2.954, "c": 5.724, "beta": 104.26}, "sites": [["Ga", "4i", 0.0915, 0, 0.2969], ["Al", "4i", 0.3399, 0, 0.1816], ["O", "4i", 0.1651, 0, 0.6174], ["O", "4i", 0.1751, 0, 0.0611], ["O", "4i", 0.4988, 0, 0.2409]], "relaxed_in": "r²SCAN", "starting_structure": "an ordered model of a disordered alloy, made by putting other elements into a structure from the Materials Project or the Crystallography Open Database and relaxing it with the learned potential PET-OMat"}, "values": {"filled_shells": {"Ga 4s": {"electrons_per_atom": 0.5, "centre_eV": -5.91, "lower_mark_eV": -6.9, "upper_mark_eV": -3.4}, "Ga 4p": {"electrons_per_atom": 0.8, "centre_eV": -3.74, "lower_mark_eV": -5.9, "upper_mark_eV": -1.9}, "Al 3p": {"electrons_per_atom": 0.7, "centre_eV": -3.78, "lower_mark_eV": -5.8, "upper_mark_eV": -2.0}, "O 2p": {"electrons_per_atom": 5.1, "centre_eV": -2.75, "lower_mark_eV": -5.8, "upper_mark_eV": -0.7}}, "shares_within_0.3_eV_of_the_valence_band_top_percent": {"O 2p": 98, "the rest": 2}, "shares_within_0.3_eV_of_the_conduction_band_bottom_percent": {"Ga 4s": 39, "O 2p": 9, "Ga 4p": 3, "Al 3p": 2, "the rest": 47}, "shares_of_the_highest_filled_state_percent": {"O 2p": 98, "Ga 4p": 1, "the rest": 1}, "shares_of_the_lowest_empty_state_percent": {"Ga 4s": 42, "O 2p": 6, "Ga 4p": 1, "the rest": 51}}, "ground_state": {"method": "r²SCAN", "program": "our DFT code", "energy_above_hull_meV_per_atom": 2, "magnetic_order": "none"}, "notes_on_the_results": {"notes": ["The rest of the states lies in shells that aren't named, such as most elements' outer s, or in no orbital, as between the atoms. At the conduction-band bottom it is so large that the named shells are a poor description."]}, "run_times": {"this_property": ["Our DFT code, r²SCAN single point with density of states (10 atoms, 405 k-points, 3,610-point k-mesh for the density of states): 22 s on 16 vCPUs (AMD EPYC)."]}}